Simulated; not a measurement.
{"formula": "Lu3Pt4", "space_group": "R-3", "property": "optical response and colour of a metal", "method": {"name": "r²SCAN", "program": "dft", "known_error": "In our tests on 21 metals, its reflectance near 633 nm missed the measured one by 4 percentage points in the median, but by 19 to 28 in copper, TiN and AuAl₂, and in an earlier test by 38 in VN."}, "notes": ["The spectrum is that of independent particles, without local fields or spin–orbit coupling. The free electrons' damping isn't calculated, but taken as 0.1 eV. The transitions between bands are smeared by 0.1 eV, and their lifetimes, which would smooth peaks and dips, are left out.", "A reflectance is a flat surface's at normal incidence, and the colour is that of its mirror reflection in daylight. They and ε are means over polarisations. The film is free-standing and has that mean ε, and the sunlight is AM1.5G. The sphere is far smaller than the wavelength, and a value for a range is a mean over photon energy.", "The lowest plasmon is taken as the first energy at which ε₁ rises through zero with an ε₂ under 2, or under 5 if that zero is sharp. The strongest peak of energy loss can lie far higher. Over 8 eV ε₁ often grazes zero, so the plasmon can be many eV wide, and another zero could have counted. Its energy hasn't been tested against measurement."], "structure": {"cell": {"a": 12.877, "c": 5.644}, "sites": [["Lu", "18f", 0.0422, 0.2111, 0.2357], ["Pt", "3a", 0, 0, 0], ["Pt", "3b", 0, 0, 0.5], ["Pt", "18f", 0.0518, 0.2696, 0.719]], "relaxed_in": "r²SCAN", "starting_structure": "a calculated one from the Materials Project"}, "values": {"unscreened_plasma_energy_of_free_electrons_eV": 3.23, "least_unscreened_plasma_energy_over_polarisations_eV": 3.17, "polarisation_of_plasmon_and_onset": "none, as they are those of the mean ε", "lowest_plasmon_eV": 13.76, "interband_onset_eV": null, "reflectance_percent": {"450 nm": 49, "550 nm": 55, "633 nm": 55, "650 nm": 56}, "permittivity_at_633_nm": {"ε1": -2.2, "ε2": 18}, "interband_ε2": {"0.5 eV": 82, "0.75 eV": 55, "1 eV": 51, "1.25 eV": 36, "1.5 eV": 29, "2 eV": 18, "3 eV": 12, "5 eV": 7.4}, "plasmonic_quality_−ε1/ε2_at_633_nm": 0.12, "colour_CIELAB": {"L*": 79, "a*": -2, "b*": 5, "C*": 5}, "sunlight_absorbed_by_an_opaque_piece_percent": 40, "daylight_through_a_10_nm_film_percent": 25, "width_of_hyperbolic_range_eV": 0.0, "absorption_of_a_small_sphere_in_water_um2_per_um3": {"400 to 700 nm": 17, "700 to 1350 nm": 4.6}, "mean_interband_ε2_from_800_to_2500_nm": 48}, "ground_state": {"method": "r²SCAN", "program": "dft", "energy_above_hull_meV_per_atom": 0, "magnetic_order": "none"}, "notes_on_the_results": {"notes": ["The free electrons' plasma energy is 3.23 eV (3.2 across c and 3.3 along c). The mean ε₁ first rises through zero at 0.73 eV, but with an ε₂ of 57 that is too damped to count as a plasmon. The lowest zero that is sharp, or has little loss, is the plasmon at 13.76 eV.", "The mean ε₂ of the transitions between bands is already over 1 at 0.3 eV, the lowest energy that is looked at, so no onset is given. A clear window, in which it stays under 1 just above the plasmon, is looked for only where the plasmon lies under 5 eV.", "At 633 nm, by axis, ε is −4.0 + 18i across c and 1.3 + 18i along c. Depending on the polarisation, it reflects 57% across c and 51% along c, a contrast of 6 points.", "The absorption of a small sphere of it in water has no strong, clear peak between 0.5 and 5 eV, but rises to 62 μm² per μm³ by 5 eV. The sphere's plasmon needs ε₁ near −3.5 and a small ε₂.", "From 3.80 eV to 4.28 eV, ε₁ is negative for one polarisation and positive for another, and that is the widest of several such stretches. But to count as hyperbolic it has to be larger in size than ε₂ in both, and no such range is 0.05 eV wide. Within that stretch it comes nearest at 4.00 eV, where ε is −0.95 + 10i across c and 0.76 + 9.8i along c."]}, "run_times": {"this_property": ["r²SCAN single point with independent-particle optics (14 atoms, 256 k-points, 297 bands, k·p interpolation between the k-points): 1.9 min on 16 vCPUs (AMD EPYC)."]}}